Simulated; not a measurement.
{"formula": "Ni2Rh6Pd", "space_group": "C2/m", "property": "relaxed structure and formation energy", "method": {"name": "r²SCAN", "program": "dft", "known_error": "On magnetic metals in our tests, it missed measured formation enthalpies by 0.08 eV per atom and volumes by 2% on average. Its competing phases and elements may have used any of our builds. Put on one zero, their energies agreed within 0.13 meV per atom in nine of ten, but about one magnetic run in fifty ended in another state."}, "notes": ["A learned potential took the relaxation's first steps, and DFT finished it. No distortion of lower symmetry was looked for, except any that an order of spins or orbitals brings, so the crystal may be unstable against one.", "The hull is built from a list of measured and predicted phases of these elements, in the same method. Most of those were relaxed by a learned potential and then loosely by DFT, which in a few left the potential's cell as it was.", "In our tests the cohesive energies of 22 transition metals missed by 0.4 eV per atom on average, and a compound carries its elements' errors in proportion.", "The states at the Fermi level are averaged over about 0.1 eV.", "A label such as Rh1 counts that element's sites, in the structure's order.", "The formation energy is relative to ferromagnetic fcc Ni, fcc Rh and fcc Pd (ferromagnetic in r²SCAN, unlike the real metal; the moments lower that metal by about 10 meV per Pd atom).", "Our list of phases has no other structure of this formula, so none was compared.", "r²SCAN can give a metal moments that are too large, or that the real one lacks, and can choose the wrong order."], "structure": {"cell": {"a": 11.345, "b": 3.756, "c": 5.953, "beta": 108.87}, "sites": [["Ni", "4i", 0.4454, 0, 0.663], ["Rh", "4i", 0.1089, 0, 0.6571], ["Rh", "4i", 0.2246, 0, 0.3372], ["Rh", "4i", 0.3321, 0, 0.0011], ["Pd", "2a", 0, 0, 0]], "relaxed_in": "r²SCAN", "before_relaxation": {"source": "a calculated one from the Alexandria database", "space_group": "C2/m", "cell": {"a": 11.386, "b": 3.797, "c": 6.031, "beta": 108.67}, "sites": [["Ni", "4i", 0.4444, 0, 0.661], ["Rh", "4i", 0.1095, 0, 0.6578], ["Rh", "4i", 0.2241, 0, 0.3345], ["Rh", "4i", 0.3331, 0, 0.0041], ["Pd", "2a", 0, 0, 0]]}}, "values": {"formation_energy_eV_per_atom": 0.058, "energy_above_hull_meV_per_atom": 62, "cohesive_energy_eV_per_atom": 5.06, "band_gap_eV": 0.0, "states_at_fermi_level_per_eV_per_atom": 1.48, "unenhanced_sommerfeld_coefficient_mJ_per_K2_per_mol_of_atoms": 3.48, "density_g_per_cm3": 11.64, "volume_Å3_per_atom": 13.34, "magnetic_order": "ferromagnetic", "kind_of_order_is_decided_in_this_method": true, "net_moment_μB_per_formula_unit": 5.12, "dimensions_of_bonding": 3, "is_polar": false, "nearest_neighbours_Å": {"Rh–Rh": 2.57, "Ni–Rh": 2.6, "Ni–Pd": 2.67}, "neighbours": {"Ni": "9 Rh at 2.60 to 2.72 Å, 1 Ni at 2.62 Å and 2 Pd at 2.67 Å [cuboctahedron]", "Rh1": "7 Rh at 2.57 to 2.69 Å, 4 Ni (2 at 2.60 and 2 at 2.65 Å) and 1 Pd at 2.71 Å [cuboctahedron]", "Rh2": "3 Ni (1 at 2.63 and 2 at 2.69 Å), 8 Rh at 2.63 to 2.68 Å and 1 Pd at 2.69 Å [cuboctahedron]", "Rh3": "8 Rh at 2.64 to 2.69 Å, 2 Ni at 2.67 and 2.72 Å and 2 Pd at 2.68 Å [cuboctahedron]", "Pd": "4 Ni at 2.67 Å and 8 Rh (4 at 2.68, 2 at 2.69 and 2 at 2.71 Å) [cuboctahedron]"}, "shortest_distances_of_other_pairs_Å": {"Pd–Pd": 3.76}, "lowest_mixture_of_other_formulas": [{"formula": "Rh", "share_of_atoms": 0.62}, {"formula": "Ni4Rh", "space_group": "I4/m", "share_of_atoms": 0.232, "formation_energy_eV_per_atom": -0.002, "structure_is_from": "Alexandria"}, {"formula": "NiPd3", "space_group": "P4/mmm", "share_of_atoms": 0.148, "formation_energy_eV_per_atom": -0.023, "structure_is_by_analogy": true}], "energy_above_that_mixture_meV_per_atom": 62}, "run_times": {"relaxation_and_ground_state": ["The learned potential PET-OMat, first guess at the structure, which DFT may not use (9 atoms): 11 s on 4 vCPUs (AMD EPYC).", "r²SCAN single point, 18 runs (9 atoms): from 15 s (72 k-points, spin-polarised) to 44 s (270 k-points, spin-polarised, light settings) on 4 vCPUs (AMD EPYC), summing to 9.4 min.", "r²SCAN single point, 30 runs (spin-polarised): from 9 s (9 atoms, 288 k-points, light settings) to 81 s (36 atoms, 90 k-points, light settings) on 16 vCPUs (AMD EPYC), summing to 11 min.", "r²SCAN relaxation, 5 runs (spin-polarised): from 24 s (9 atoms, 360 k-points, 5 steps) to 57 s (18 atoms, 480 k-points, 4 steps) on 16 vCPUs (AMD EPYC), summing to 3.3 min.", "r²SCAN single point with band energies (9 atoms, 960 k-points, bands at 488 k-points, spin-polarised): 48 s on 16 vCPUs (AMD EPYC).", "Together these used 4.8 vCPU-hours."]}}